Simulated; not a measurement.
{"formula": "ZrGe2O6", "space_group": "C2/c", "property": "Seebeck coefficient against doping and temperature", "of": {"carriers": "holes"}, "method": {"name": "Boltzmann equation at a constant relaxation time, on HSE06's bands with spin–orbit coupling, as our own script fitted them to its levels and r²SCAN's", "program": "The DFT code and BoltzTraP2 26.3.1"}, "notes": ["BoltzTraP2 interpolated the bands from 176 k-points that symmetry leaves distinct, and misses further points near the edges by about 2 meV.", "Each mass is that of one parabolic band with as many holes and the same conductivity or Seebeck coefficient.", "While one sign of carrier conducts, the coefficient depends on how the relaxation time changes with energy, and not on its length. The second set of values has scattering in proportion to the density of states, which in doped crystals missed measurements by more, nearly always falling short, and sometimes had the wrong sign.", "Doping only moves the Fermi level in the static crystal's bands, which is crude at 10²¹ per cm³. Phonon drag and polarons are left out, and whether the crystal can be so doped or so heated isn't calculated.", "The remaining notes are on the crystal's structure and ground state.", "The gap in r²SCAN is typically 20 to 30% too narrow, by our tests."], "caution": "Some of these results are doubtful; see the notes after them.", "structure": {"cell": {"a": 10.239, "b": 9.358, "c": 5.659, "beta": 109.38}, "sites": [["Zr", "4e", 0, 0.1094, 0.25], ["Ge", "8f", 0.2014, 0.4182, 0.2507], ["O", "8f", 0.1159, 0.0618, 0.6303], ["O", "8f", 0.1339, 0.492, 0.9538], ["O", "8f", 0.1455, 0.2426, 0.23]], "relaxed_in": "r²SCAN", "starting_structure": "a calculated one from the Alexandria database"}, "values": {"net_doping_per_cm3": [1e+18, 1e+19, 1e+20, 1e+21], "seebeck_coefficient_microvolt_per_K": {"300 K": [704, 506, 309, 124], "600 K": [785, 587, 389, 196], "900 K": [837, 638, 440, 246]}, "seebeck_coefficient_with_scattering_by_density_of_states_microvolt_per_K": {"300 K": [656, 458, 262, 78], "600 K": [734, 536, 338, 143], "900 K": [787, 589, 391, 195]}, "seebeck_coefficient_by_axis_microvolt_per_K": {"best conducting": {"300 K": [703, 505, 308, 126], "600 K": [782, 583, 385, 192], "900 K": [825, 627, 428, 232]}, "second": {"300 K": [698, 500, 302, 111], "600 K": [772, 573, 375, 181], "900 K": [826, 628, 430, 236]}, "third": {"300 K": [796, 599, 405, 223], "600 K": [890, 692, 494, 296], "900 K": [933, 735, 536, 338]}}, "conductivity_over_relaxation_time_1e18_per_ohm_m_s": {"300 K": [0.0075, 0.075, 0.74, 6.3], "600 K": [0.0047, 0.047, 0.47, 4.1], "900 K": [0.0032, 0.032, 0.32, 2.9]}, "conductivity_over_relaxation_time_by_axis_1e18_per_ohm_m_s": {"best conducting": {"300 K": [0.013, 0.13, 1.3, 11], "600 K": [0.008, 0.08, 0.79, 7.0], "900 K": [0.0052, 0.052, 0.52, 4.7]}, "second": {"300 K": [0.0091, 0.091, 0.9, 7.5], "600 K": [0.0053, 0.053, 0.52, 4.5], "900 K": [0.0034, 0.034, 0.33, 3.0]}, "third": {"300 K": [0.00064, 0.0064, 0.065, 0.82], "600 K": [0.00092, 0.0092, 0.093, 0.98], "900 K": [0.001, 0.01, 0.1, 1.0]}}, "fermi_level_below_the_valence_band_top_eV": {"300 K": [-0.15, -0.09, -0.03, 0.05], "600 K": [-0.37, -0.25, -0.13, 0.0], "900 K": [-0.61, -0.44, -0.26, -0.07]}, "conductivity_mass_in_electron_masses": {"300 K": [3.7, 3.8, 3.8, 4.5], "600 K": [6.0, 6.0, 6.0, 6.8], "900 K": [8.8, 8.8, 8.9, 9.6]}, "seebeck_mass_in_electron_masses": {"300 K": [5.1, 5.1, 5.1, 4.7], "600 K": [4.8, 4.8, 4.8, 4.6], "900 K": [4.8, 4.8, 4.8, 4.7]}, "highest_power_factor_over_relaxation_time_1e10_W_per_m_K2_s": {"300 K": 11, "600 K": 16, "900 K": 18}, "doping_at_that_power_factor_per_cm3": {"300 K": 5e+20, "600 K": 1e+21, "900 K": 1e+21}, "seebeck_coefficient_at_that_power_factor_microvolt_per_K": {"300 K": 170, "600 K": 196, "900 K": 246}, "gap_of_these_bands_eV": 6.05}, "ground_state": {"method": "r²SCAN", "program": "dft", "energy_above_hull_meV_per_atom": 69, "magnetic_order": "none"}, "notes_on_the_results": {"notes": ["The bands are r²SCAN's, corrected by a fit to HSE06's own levels at 38 k-points. Near the edges the fit misses a point that is left out of it by about 7 meV, on average.", "The bands have a gap of 6.05 eV, against a gap of 4.84 eV in r²SCAN with spin–orbit coupling.", "Within 0.3 eV of their top, the valence bands have maxima at the zone-boundary point k = (1, 0, 0) (one valley), at the zone-boundary point k = (1, 0, 0) (one valley, 0.05 eV lower), at the zone-boundary point k = (0.5, 0.5, 0) (one valley, 0.12 eV lower) and at the zone-boundary point k = (1, 0, 0) (one valley, 0.26 eV lower). Here k is in the reciprocal axes of the conventional cell. Valleys with a barrier of under 15 meV between them count as one.", "The values without an axis are for grains of all orientations side by side. In so low a symmetry the axes are the conductivity's principal ones, which are found anew at each doping and temperature. It can conduct under 5% as well along the third as it does at best, so the coefficient there is of little use.", "The highest power factor is sought among the dopings of 10¹⁷ to 10²¹ per cm³ that give the coefficient the carriers' own sign, and leave the Fermi level within 0.5 eV of the gap. At 600 and 900 K it is still rising at one of those limits."], "on_the_method": {"known_error": "In our only tests with gaps over 1 eV in r²SCAN, on three oxides and TiCoSb, whose gaps reach 2.2 eV, it fell short of all 14 measured coefficients, typically by a third."}}, "run_times": {"this_property": ["r²SCAN+SOC single point with band energies, 7 runs (18 atoms, 36 k-points): from 7 s (bands at 6 k-points) to 36 s (bands at 60 k-points) on 16 vCPUs (AMD EPYC), summing to 2.7 min.", "Gaussian-process model of a hybrid's correction to the bands, 3 runs: 2 to 3 s each on 4 vCPUs (AMD EPYC), summing to 8 s.", "HSE06+SOC single point with band energies, 3 runs (18 atoms, 18 k-points, light settings): from 2.4 min (bands at 9 k-points) to 3.4 min (bands at 12 k-points) on 16 vCPUs (AMD EPYC), summing to 8.3 min.", "BoltzTraP2, band interpolation and Boltzmann transport (18 atoms, 19 bands, 176 irreducible k-points): 10 s on 4 vCPUs (AMD EPYC).", "BoltzTraP2, band interpolation and search for valleys (18 atoms, 19 bands, 176 irreducible k-points): 4 s on 4 vCPUs (AMD EPYC).", "Together these used 2.9 vCPU-hours."]}}